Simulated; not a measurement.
{"formula": "SrSbS2F", "space_group": "P-1", "property": "point defect", "of": {"defect": "S vacancy", "site": ["S", "2i", 0.2186, 0.9615, 0.1909]}, "method": {"name": "r²SCAN+rVV10 supercell at one k-point, searched from several starting structures in PBEsol, corrected for its size, and set against HSE06's band edges", "program": "VASP 6.6.1, with our DFT code for the band edges and the permittivity, and pydefect 0.10.1 for the correction", "known_error": "Seven anion vacancies' levels were 0.6 eV from measured ones on average; formation energies were 0.5 eV off for Schottky and Frenkel pairs, nearly all in halides, and a like calculation of neutral oxygen vacancies was 0.8 eV off."}, "notes": ["The remaining notes are on the crystal's structure and ground state.", "The gap in r²SCAN+rVV10 is typically 20 to 30% too narrow, by our tests."], "caution": "Some of these results are doubtful; see the notes after them.", "values": {"host_band_gap_eV": 2.06, "stable_charges": [2, 1, 0], "further_charges_may_be_stable": true, "transition_levels": [{"charges": "+2/+1", "above_valence_band_eV": 1.32, "below_conduction_band_eV": 0.74}, {"charges": "+1/0", "above_valence_band_eV": 1.4, "below_conduction_band_eV": 0.66}], "formation_energy_with_fermi_level_at_valence_band_top_eV": {"+2": -1.25, "+1": 0.06, "0": 1.46}, "formation_energy_with_fermi_level_in_mid_gap_eV": 0.8, "growth_for_these_energies": {"favours_the_defect": "most", "chemical_potentials_from_elements_at_0_K_eV": {"S": -0.72}, "in_equilibrium_with": ["elemental Sb", "solid SrF₂ from the Materials Project", "solid SrS from the Materials Project"]}, "opposite_growth": {"chemical_potentials_from_elements_at_0_K_eV": {"S": 0.0}, "in_equilibrium_with": ["elemental S"], "adds_to_formation_energy_eV": 0.72}, "unpaired_electrons": {"+2": 0, "+1": 1, "0": 0}, "capture_of_a_carrier": {"charge_before": 1, "captures": "hole", "zero_phonon_line_eV": 1.32, "relaxation_energy_eV": 1.08, "mean_phonon_energy_meV": 15, "huang_rhys_factor": 72.0, "classical_barrier_to_nonradiative_capture_eV": 0.01, "emission_peak_if_radiative_eV": null, "emission_width_at_300_K_eV": null}}, "structure": {"cell": {"a": 5.785, "b": 5.857, "c": 13.34, "alpha": 85.58, "beta": 86.12, "gamma": 89.84}, "sites": [["Sr", "2i", 0.2318, 0.4792, 0.106], ["Sr", "2i", 0.2682, 0.0162, 0.8939], ["Sb", "2i", 0.2295, 0.9635, 0.3688], ["Sb", "2i", 0.2735, 0.5975, 0.6318], ["S", "2i", 0.1599, 0.3813, 0.3772], ["S", "2i", 0.2186, 0.9615, 0.1909], ["S", "2i", 0.2809, 0.5278, 0.8093], ["S", "2i", 0.335, 0.0203, 0.6291], ["F", "2i", 0.0001, 0.2489, 0.9993], ["F", "2i", 0.5, 0.2516, 0.9992]], "relaxed_in": "r²SCAN+rVV10", "starting_structure": "a calculated one from the Open Quantum Materials Database"}, "ground_state": {"method": "r²SCAN+rVV10", "program": "our DFT code", "energy_above_hull_meV_per_atom": 0, "magnetic_order": "none"}, "notes_on_the_results": {"notes": ["Charges from +2 to 0 were calculated, in a supercell of 80 atoms whose images lie 11.7 Å apart. There, at one mean-value k-point, away from Γ, VASP relaxed seven defect structures with PBEsol, and then, with r²SCAN+rVV10, the best at each charge that the defect held. A relaxation stops, often at its first step in the second functional, once it is predicted to gain under 4 meV more in the first or 8 meV in the second, and that gain is counted. One that runs out of steps may have up to 50 meV left. The size correction (after Kumagai and Oba) uses a static permittivity of 10.0 to 14.3 by axis. Of three sites it is on the one that is lowest at a charge of +2, by 0.25 and 0.84 eV in PBEsol. Its other charges were started only there, and on another site its levels may differ. Of the four sites that S has, only three were calculated.", "Aligned by the mean electrostatic potential, HSE06's valence-band top lies 0.31 eV below r²SCAN+rVV10's, and its conduction-band bottom 0.16 eV above r²SCAN+rVV10's, whose gap is 1.59 eV with the supercell's settings. These values leave out spin–orbit coupling, which hardly changes the ground state's gap. Unless it is said below, a deep level stays put while those edges move, so its depth changes by that edge's shift.", "At a charge of +2, its nearest Sb (at first 2.38 Å away) moves about 0.75 Å outwards. At a charge of +1, with one unpaired electron and 61% of the atoms' spin on one Sb, its nearest Sb (at first 2.38 Å away) moves about 0.05 Å inwards. At a charge of 0, its nearest Sb (at first 2.38 Å away) moves about 0.7 Å inwards.", "At a charge of +1 the defect can capture a hole from the valence-band top, which frees 1.32 eV. The atoms then move, by 9.7 amu^½ Å in mass-weighted distance, and give 1.08 eV to phonons, so the emission peaks at 0.23 eV. Of that relaxation, 0.15 eV is the correction for the cell's size, mostly for the ions' polarisation beyond it. The motion and its forces are only those within the cell. By the forces that set off that motion, the phonons' mean energy is 15 meV, and so the Huang–Rhys factor is 72. That makes the band 0.30 eV wide at half its height in the cold, and 0.56 eV at 300 K. The two states' parabolas cross 0.01 eV up, which is the classical barrier to capture without light. Any error in HSE06's gap passes into these energies. Stiff modes rule the phonons' mean energy, so the Huang–Rhys factor is a lower bound. By these energies so much of what the capture frees goes to phonons that it would hardly give light, so its peak and width are only for information. The hole is taken from its band's edge, though by this method it first traps itself in this crystal, by 0.18 eV, which would lower the zero-phonon line by as much. In our tests in GaN, this method's emission peaks were 0.15 to 0.9 eV too low.", "No run was made at a negative charge, since the search stops where PBEsol shows no level of the defect's own for more electrons, so such a state isn't ruled out.", "F₂ is taken as no richer than at 1000 K and 1 bar, and all else is at 0 K. With the Fermi level less than 0.63 eV above the valence-band top its energy is below zero, so it would form until it had pushed the Fermi level back.", "The charge +1 is stable by only 0.04 eV, which is within this method's error, so it may not be stable at all."]}, "run_times": {"this_property": ["Our DFT code, r²SCAN single point (20 atoms, 24 k-points): 19 s on 4 vCPUs (AMD EPYC).", "Our DFT code, r²SCAN single point (20 atoms, 100 k-points): 16 s on 16 vCPUs (AMD EPYC).", "Our DFT code, r²SCAN single point with band energies, 3 runs (20 atoms, 24 k-points): from 8 s (bands at 15 k-points) to 13 s (bands at 70 k-points) on 16 vCPUs (AMD EPYC), summing to 33 s.", "Our DFT code, HSE06 single point with band energies (20 atoms, 24 k-points, bands at 3 k-points): 2.0 min on 32 vCPUs (Intel Xeon).", "Our DFT code, r²SCAN single point with band energies (20 atoms, 50 k-points, bands at 4 k-points): 13 s on 16 vCPUs (Intel Xeon).", "Our DFT code, r²SCAN DFPT Γ-point phonons, permittivity and Born charges with their ground state (20 atoms, 36 k-points, further k-points of its own for the field's response): 4.0 min on 16 vCPUs (Intel Xeon).", "pydefect, finite-size charge corrections, 12 runs: 2 to 3 s each on 4 vCPUs, summing to 27 s.", "Its runs, timed or not, include those on the perfect crystal, and any on an element, but not those behind its hull of competing phases."]}}